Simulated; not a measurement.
{"formula": "Sr2ZnWO6", "space_group": "I4/m", "property": "band gap", "method": {"name": "HSE06, without phonons or spin–orbit coupling, but for the values that name the coupling", "program": "dft", "known_error": "In our tests on 35 oxides of early transition metals to which it gave over 4 eV, HSE06's gap was always wider than the measured one, mostly an edge of absorption, by 1.0 eV on average."}, "notes": ["The change that spin–orbit coupling makes to the gap is from HSE06 made self-consistent with it.", "Coordinates of k are in the reciprocal axes of the conventional cell."], "values": {"band_gap_eV": 4.6, "gap_type": "indirect", "valence_top_at": "zone-boundary point k = (0.5, 0, 0.5)", "conduction_bottom_at": "zone-boundary point k = (0.5, 0.5, 0)", "least_direct_gap_eV": 4.73, "least_direct_gap_at": "zone-boundary point k = (0.5, 0.5, 0)", "band_gap_with_spin_orbit_eV": 4.51, "least_direct_gap_with_spin_orbit_eV": 4.68}, "structure": {"cell": {"a": 5.575, "c": 8.031}, "sites": [["Sr", "4d", 0, 0.5, 0.25], ["Zn", "2a", 0, 0, 0], ["W", "2b", 0, 0, 0.5], ["O", "4e", 0, 0, 0.2608], ["O", "8h", 0.2187, 0.3024, 0]], "relaxed_in": "r²SCAN", "starting_structure": "a calculated one from the Materials Project"}, "ground_state": {"method": "r²SCAN", "program": "dft", "energy_above_hull_meV_per_atom": 0, "band_gap_eV": 3.41, "band_gap_with_spin_orbit_eV": 3.33, "magnetic_order": "none"}, "run_times": {"this_property": ["HSE06 single point with band energies, 2 runs (10 atoms): 11 s (3×3×3 k-mesh, bands at 2 k-points) and 16 s (4×4×4 k-mesh, bands at 4 k-points) on 16 vCPUs.", "HSE06+SOC single point with band energies (10 atoms, 3×3×3 k-mesh, bands at 2 k-points): 30 s on 16 vCPUs (AMD EPYC).", "Together these used 15 vCPU-minutes."]}}